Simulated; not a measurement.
{"series": "Scattering at the faces of W (bcc), with a thin quenched layer of Co", "what_changes": "the face", "about": "These values are gathered from the members' own records, and the series may have further members that aren't given here. A pair of members is compared in the methods that have both. The methods disagree on it if two put it in opposite orders, each by more than any stated margin, and it's otherwise too close to tell if one is within that margin. Signs are counted likewise. A percentage is null where the mean size is within the margin. Agreement between methods doesn't show that they're right.", "quantities": [{"quantity": "drift_lost", "methods_and_checks": ["Plane-wave PAW DFT in the DFT code gave the probabilities with which the face reflects each Bloch state at the Fermi level of a half-infinite crystal into each other one. Boltzmann's equation then gave what that costs a current along the face, with the crystal's own band velocities and one mean free path for all states. Nothing is fitted. Structures were relaxed in r²SCAN (with rVV10 under a sheet), in cells about 1 nm wide, but for steps and ordered layers. A learned potential first relaxed any defects and roughness, and annealed or melted any cover that was laid at random, which may have ordered. All methods share those structures. Faces and their endings were chosen by their geometry, and not by their energies. drift_lost is 0 for a face that keeps every electron's velocity along it, and 1 for a diffuse one, and it passes 1 where electrons are turned back. One minus it is the specularity that gives a thick film the same resistivity under Fuchs' boundary condition on this crystal's own Fermi surface. That isn't the one that the free-electron formula would fit, nor the share that keeps its wavevector. The added resistivity times the thickness is for one such face on a film that is much thicker than the mean free path, and doesn't depend on that path. Both are means over the current's directions in the face, unless one is named. A point defect's cross-section is the rise in drift_lost over the flat bare face's, times the area for each defect. The atoms are frozen. Left out are roughness on scales beyond the cell, any conduction by surface states or by a covering layer itself, collisions while an electron lingers at the face, and a thin film's own quantised bands. This method missed its lab check. The main method differed from 14 measured rises in resistivity of thin single-crystal films, of 6 elemental metals, by a factor of 1.8 on average (all too low), with a guessed roughness or cover and the other face diffuse. In the one magnet it was over fourfold too low. It differed from 12 measured effects of covering or roughening a face by a factor of 2.0 on average, and on differences between one metal's covers did hardly better than predicting none. Nearly all of those measurements are from one laboratory. No compound has a firm check. Earlier calculations of scattering at faces missed too. For adsorbates in eight small cells, a cutoff of 570 eV, a thicker slab and a denser self-consistent mesh each moved drift_lost by at most 1.5%, four times the summed k-points by at most 3% (but one bare face's by 7%), and a deeper and finer relaxation by at most 6%. Cells 1.5 times as wide moved it by at most 3% for four rough faces and by +13% for an oxidised one, and raised four lone adsorbates' cross-sections by 0 to 23%. A smearing of 0.2 eV can itself change a face's reflections. Quantum wave packets, in tight-binding models fitted to DFT, were run on wide unrelaxed films 4 to 10 nm thick, with a lifetime of 15 fs. Their rise over the bulk's resistivity was the following multiple of this model's for the same finite film: 1.07 to 1.4 for rough Cu(111) and Cu(100), 1.4 to 1.6 for rough Rh(111), 1.6 to 2.4 for rough Mo(100), 0.8 to 0.9 for flat Cu(111), 1.2 to 1.3 for flat Rh(111), and 1.6 to 1.9 for flat Mo(100). On flat Cu(100) they gave a rise of 2 to 4%, where this model gives under 0.5%."], "members": [{"member": "W(110)"}, {"member": "W(100)"}]}, {"quantity": "one face's added resistivity times the film's thickness, in µΩ cm nm", "methods_and_checks": ["Plane-wave PAW DFT in the DFT code gave the probabilities with which the face reflects each Bloch state at the Fermi level of a half-infinite crystal into each other one. Boltzmann's equation then gave what that costs a current along the face, with the crystal's own band velocities and one mean free path for all states. Nothing is fitted. Structures were relaxed in r²SCAN (with rVV10 under a sheet), in cells about 1 nm wide, but for steps and ordered layers. A learned potential first relaxed any defects and roughness, and annealed or melted any cover that was laid at random, which may have ordered. All methods share those structures. Faces and their endings were chosen by their geometry, and not by their energies. drift_lost is 0 for a face that keeps every electron's velocity along it, and 1 for a diffuse one, and it passes 1 where electrons are turned back. One minus it is the specularity that gives a thick film the same resistivity under Fuchs' boundary condition on this crystal's own Fermi surface. That isn't the one that the free-electron formula would fit, nor the share that keeps its wavevector. The added resistivity times the thickness is for one such face on a film that is much thicker than the mean free path, and doesn't depend on that path. Both are means over the current's directions in the face, unless one is named. A point defect's cross-section is the rise in drift_lost over the flat bare face's, times the area for each defect. The atoms are frozen. Left out are roughness on scales beyond the cell, any conduction by surface states or by a covering layer itself, collisions while an electron lingers at the face, and a thin film's own quantised bands. This method missed its lab check. The main method differed from 14 measured rises in resistivity of thin single-crystal films, of 6 elemental metals, by a factor of 1.8 on average (all too low), with a guessed roughness or cover and the other face diffuse. In the one magnet it was over fourfold too low. It differed from 12 measured effects of covering or roughening a face by a factor of 2.0 on average, and on differences between one metal's covers did hardly better than predicting none. Nearly all of those measurements are from one laboratory. No compound has a firm check. Earlier calculations of scattering at faces missed too. For adsorbates in eight small cells, a cutoff of 570 eV, a thicker slab and a denser self-consistent mesh each moved drift_lost by at most 1.5%, four times the summed k-points by at most 3% (but one bare face's by 7%), and a deeper and finer relaxation by at most 6%. Cells 1.5 times as wide moved it by at most 3% for four rough faces and by +13% for an oxidised one, and raised four lone adsorbates' cross-sections by 0 to 23%. A smearing of 0.2 eV can itself change a face's reflections. Quantum wave packets, in tight-binding models fitted to DFT, were run on wide unrelaxed films 4 to 10 nm thick, with a lifetime of 15 fs. Their rise over the bulk's resistivity was the following multiple of this model's for the same finite film: 1.07 to 1.4 for rough Cu(111) and Cu(100), 1.4 to 1.6 for rough Rh(111), 1.6 to 2.4 for rough Mo(100), 0.8 to 0.9 for flat Cu(111), 1.2 to 1.3 for flat Rh(111), and 1.6 to 1.9 for flat Mo(100). On flat Cu(100) they gave a rise of 2 to 4%, where this model gives under 0.5%."], "members": [{"member": "W(110)"}, {"member": "W(100)"}]}]}